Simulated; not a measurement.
{"material": "amorphous SiO₂/largely crystalline HfO₂ with an oxide layer of 50% Nb and 50% Tb", "family": "dipole layers between amorphous silica and largely crystalline hafnia", "design": {"dopant": "Nb", "codopant": "Tb", "share": 50}, "added_cations_1e14_per_cm2": {"Nb": 3.63, "Tb": 3.63}, "method": "Learned potentials made this structure. NEP89 quenched the two films, and PET-MAD relaxed them, and then, with every mass set to 25 u, melted the middle of the stack at 5000 K, held it at 3200 K for 4.5 ps, cooled it to 1400 K in 9 ps and then to 100 K, and relaxed it. r²SCAN in our DFT code at 500 eV (PAW, Γ point, dipole correction) then relaxed it for up to 12 steps, towards 0.12 eV/Å. Atoms tagged 0 stayed where the potentials put them, and those tagged 2 moved as one body. The undoped stacks' and crystalline oxides' values were calculated beforehand in our DFT code, with the same PAW files. A threshold shift is the vacuum step of a blank, which is the same stack with a layer of HfO₂, less this stack's. The learned potential is poor for open 4f shells, so it melted Y in place of Tb, and only the DFT relaxation tells the two apart. There Tb is trivalent, with its 4f electrons held in the core, so their levels are left out of the gap.", "check_against_measurements": "This method missed its check: for six elements, differences between mean shifts were 0.32 V off, where 0.25 was allowed and predicting no change gives 0.44. That supports a large change's direction, and not its size. The other quantities are unchecked. No measured shift was compared for Nb. No measured shift was compared for Tb.", "limits": "There is no silicon channel, gate metal or fixed charge, and the layer was put at the interface by hand. The potentials have no explicit long-range electrostatics. PET-MAD's energies favour large dipoles more than r²SCAN's do, so it probably exaggerates differences between layers. The slab's free faces can set its gap. The melt's height is fixed by an assumed volume for each oxide, which the added thickness mostly repeats.", "note": "This is one small glass. Its step scatters from glass to glass by 0.6 to 1.2 V, depending on the layer, so only the mean of many is a prediction. A state's shares are as our DFT code divides it among the atoms, and another division would give other shares.", "caution": "Some of these results are doubtful; see the notes after them.", "zero_of_the_shifts": "The blank only adds HfO₂ to HfO₂, which should shift nothing, yet its vacuum step lies 0.26 ± 0.05 V from that of the stack with no layer, for an unknown cause. So the zero of these shifts is unsure by about that much, and those from the blank were mostly more negative than the measured ones. This layer's mean shift is negative from the blank and positive from the stack with no layer, so the calculation doesn't show which way it moves a threshold.", "threshold_shift_of_all_cells_V": {"mean": -0.138, "standard_error": 0.072, "cells": 128, "mean_from_the_stack_with_no_layer": 0.127}, "r2SCAN": {"vacuum_step_hafnia_less_silica_eV": -2.176, "slab_gap_eV": 2.25, "highest_filled_state_shares": {"Si": 0.02, "O": 0.95, "Hf": 0.0, "Tb": 0.02, "Nb": 0.0}, "lowest_empty_state_shares": {"Si": 0.0, "O": 0.31, "Hf": 0.05, "Tb": 0.0, "Nb": 0.63}, "threshold_shift_V": 1.555, "largest_force_left_eV_per_angstrom": 0.264, "dopants": {"Nb": {"effective_coordination_number": 4.92, "oxygen_bond_angstrom": 1.941, "share_of_its_oxygens_on_Si": 0.11, "share_of_its_oxygens_on_Hf": 0.72}, "Tb": {"effective_coordination_number": 5.33, "oxygen_bond_angstrom": 2.267, "share_of_its_oxygens_on_Si": 0.5, "share_of_its_oxygens_on_Hf": 0.5}}, "Si_O_Si_bridges": 43, "oxygens_on_one_Si": 11, "O_O_bonds": 0}, "structure_from_the_learned_potentials": {"cell_angstrom": [10.5, 10.5, 30.0], "elements": "Si O O Si Si O O O O Si O O O Si O Si O Si O O O O Si O Si Si Si Si O O Si O O O Si Si Si Si O O O O Si O O O Si O O O O O O O O Si O O O O O O O O O Si O Si O Si O Si O O O Hf O O Hf O Hf Hf Hf O O Hf Hf O Hf O O O Hf O Hf O O O O O Hf Hf O O Hf O Hf O O O O O O Hf Hf O O Hf O O O O O Hf O Hf O O O Hf O Hf O O O Hf Hf O O Hf O O O O Tb Nb O O O O O O Nb O Tb O Tb O O Nb O O O Nb O O O Tb", "tags": "011110101110101011011100011100110011010010000101001111111101111000100001212211212121211222211211112122212211112111122122121122222212211212112121111111111111111111111111", "positions_angstrom": [[6.169, 8.598, 8.737], [9.031, 0.801, 17.382], [9.62, 2.96, 10.25], [8.385, 9.556, 10.236], [6.248, 7.078, 14.212], [3.147, 6.063, 6.978], [2.475, 6.68, 16.066], [7.966, 6.501, 6.234], [8.136, 5.979, 10.879], [5.538, 9.872, 11.293], [6.148, 6.776, 15.829], [3.481, 0.656, 8.398], [9.17, 1.634, 12.542], [1.668, 5.991, 7.668], [5.491, 8.508, 10.206], [1.436, 3.488, 6.369], [2.193, 1.743, 17.271], [5.982, 9.968, 14.412], [7.749, 8.847, 8.928], [4.468, 4.558, 13.24], [5.182, 0.794, 10.455], [2.914, 6.116, 11.647], [9.06, 3.06, 6.714], [9.16, 4.525, 7.359], [2.323, 1.757, 8.585], [9.917, 2.914, 11.911], [7.057, 5.327, 11.873], [1.727, 6.829, 10.746], [2.502, 4.258, 5.356], [5.231, 5.897, 5.578], [9.35, 6.816, 10.221], [9.581, 4.166, 12.886], [0.892, 1.212, 9.107], [1.892, 6.64, 9.148], [4.341, 5.945, 12.403], [1.926, 5.169, 15.791], [6.396, 6.218, 6.722], [2.566, 9.533, 11.973], [6.425, 4.864, 7.659], [9.197, 1.808, 7.748], [6.993, 3.758, 11.985], [5.918, 7.503, 7.578], [6.14, 3.351, 7.082], [2.119, 2.193, 7.033], [5.834, 2.175, 8.152], [2.815, 2.629, 9.912], [3.899, 4.96, 6.005], [2.396, 4.33, 17.131], [10.445, 3.09, 5.774], [4.702, 3.563, 6.333], [2.019, 9.528, 13.542], [2.195, 0.46, 11.347], [5.734, 0.218, 12.981], [1.032, 2.782, 11.906], [4.729, 7.013, 13.609], [2.357, 2.063, 11.398], [3.37, 2.386, 12.624], [9.147, 0.407, 9.871], [7.493, 2.953, 6.2], [5.61, 5.94, 11.413], [0.226, 6.228, 10.909], [9.363, 8.36, 10.749], [0.348, 5.475, 15.645], [9.209, 6.753, 8.566], [0.376, 6.528, 6.747], [5.028, 0.92, 8.816], [7.236, 9.917, 11.328], [9.854, 1.72, 9.23], [5.696, 10.062, 8.316], [9.309, 6.097, 7.117], [1.32, 4.409, 7.729], [3.49, 3.439, 13.827], [7.318, 10.104, 22.826], [4.059, 5.682, 19.41], [2.065, 2.369, 24.592], [5.569, 3.74, 23.117], [2.037, 3.443, 20.936], [10.317, 8.672, 15.309], [3.82, 6.324, 24.22], [5.308, 8.598, 20.894], [2.068, 3.739, 23.119], [5.48, 9.823, 19.37], [9.068, 8.991, 23.119], [0.322, 3.226, 18.884], [5.571, 5.179, 24.643], [7.383, 1.958, 20.531], [0.236, 7.219, 20.519], [7.317, 7.579, 22.635], [0.32, 6.326, 24.22], [0.315, 7.578, 22.635], [9.068, 7.62, 24.593], [9.145, 0.916, 20.644], [2.076, 9.867, 19.239], [5.57, 10.429, 24.642], [2.15, 4.646, 19.248], [0.479, 1.062, 15.423], [0.474, 8.514, 18.903], [6.97, 5.798, 18.983], [2.065, 7.619, 24.594], [0.366, 0.558, 18.88], [2.067, 8.99, 23.121], [7.32, 6.325, 24.219], [3.813, 7.578, 22.636], [5.86, 8.533, 17.879], [0.318, 1.076, 24.217], [0.318, 10.103, 22.829], [9.096, 4.73, 19.048], [5.648, 3.47, 20.904], [7.42, 3.088, 18.754], [3.752, 3.12, 19.024], [0.314, 2.327, 22.633], [3.817, 0.406, 19.087], [5.475, 1.439, 17.276], [7.4, 1.868, 16.602], [5.591, 4.368, 19.068], [9.068, 10.429, 24.643], [3.812, 2.327, 22.633], [7.241, 7.116, 17.523], [0.32, 4.855, 22.83], [2.069, 10.428, 24.643], [3.476, 8.374, 18.835], [5.566, 2.37, 24.588], [2.011, 0.869, 20.744], [3.661, 7.332, 20.56], [2.071, 5.177, 24.644], [3.819, 1.076, 24.218], [9.066, 2.37, 24.588], [3.819, 4.854, 22.829], [5.566, 7.62, 24.591], [9.069, 3.741, 23.117], [5.159, 4.05, 17.154], [7.319, 1.077, 24.216], [3.818, 10.103, 22.829], [7.021, 0.502, 15.169], [5.597, 0.935, 20.785], [5.568, 8.991, 23.118], [3.796, 1.884, 20.612], [7.314, 2.33, 22.632], [9.056, 3.439, 20.869], [0.322, 2.057, 20.573], [9.07, 5.179, 24.643], [1.972, 6.139, 20.723], [7.319, 4.856, 22.827], [7.363, 0.084, 19.231], [4.038, 8.11, 16.58], [1.169, 9.835, 15.173], [9.537, 3.17, 16.601], [4.059, 2.58, 15.094], [9.179, 6.06, 20.441], [0.494, 5.788, 18.72], [8.647, 8.5, 17.926], [8.793, 5.863, 17.145], [0.184, 1.859, 17.173], [2.26, 4.284, 14.47], [8.973, 4.641, 14.817], [2.094, 8.724, 20.963], [0.149, 7.252, 16.997], [4.684, 9.623, 15.278], [4.129, 9.278, 11.983], [9.191, 9.874, 19.196], [2.056, 9.391, 16.772], [7.42, 3.092, 15.077], [9.304, 8.87, 20.795], [3.979, 2.543, 16.983], [6.818, 8.58, 14.092], [1.776, 8.384, 11.166], [7.27, 5.991, 13.49], [7.179, 1.94, 13.057]]}, "structure_after_r2SCAN": {"cell_angstrom": [10.5, 10.5, 30.0], "elements": "Si O O Si Si O O O O Si O O O Si O Si O Si O O O O Si O Si Si Si Si O O Si O O O Si Si Si Si O O O O Si O O O Si O O O O O O O O Si O O O O O O O O O Si O Si O Si O Si O O O Hf O O Hf O Hf Hf Hf O O Hf Hf O Hf O O O Hf O Hf O O O O O Hf Hf O O Hf O Hf O O O O O O Hf Hf O O Hf O O O O O Hf O Hf O O O Hf O Hf O O O Hf Hf O O Hf O O O O Tb Nb O O O O O O Nb O Tb O Tb O O Nb O O O Nb O O O Tb", "tags": "011110101110101011011100011100110011010010000101001111111101111000100001212211212121211222211211112122212211112111122122121122222212211212112121111111111111111111111111", "positions_angstrom": [[6.169, 8.598, 8.737], [8.533, 0.713, 17.221], [9.591, 2.987, 10.191], [8.362, 9.57, 10.239], [6.035, 6.951, 14.009], [3.147, 6.063, 6.978], [2.109, 6.432, 15.711], [7.966, 6.501, 6.234], [7.917, 5.99, 10.709], [5.441, 9.832, 11.244], [5.789, 6.485, 15.564], [3.481, 0.656, 8.398], [9.144, 1.784, 12.558], [1.668, 5.991, 7.668], [5.563, 8.457, 10.231], [1.436, 3.488, 6.369], [1.802, 1.509, 16.82], [5.795, 9.815, 14.338], [7.749, 8.847, 8.928], [4.325, 4.545, 13.257], [5.169, 0.81, 10.451], [2.689, 6.016, 11.628], [9.06, 3.06, 6.714], [9.16, 4.525, 7.359], [2.323, 1.757, 8.585], [9.893, 3.019, 11.838], [6.862, 5.226, 11.639], [1.564, 6.787, 10.711], [2.502, 4.258, 5.356], [5.231, 5.897, 5.578], [9.215, 6.807, 10.198], [9.528, 4.354, 12.645], [0.892, 1.212, 9.107], [1.892, 6.64, 9.148], [4.154, 5.829, 12.264], [1.664, 4.876, 15.513], [6.396, 6.218, 6.722], [2.388, 9.527, 11.826], [6.425, 4.864, 7.659], [9.197, 1.808, 7.748], [6.923, 3.658, 11.743], [5.918, 7.503, 7.578], [6.14, 3.351, 7.082], [2.119, 2.193, 7.033], [5.834, 2.175, 8.152], [2.8, 2.657, 9.873], [3.899, 4.96, 6.005], [2.264, 4.114, 16.838], [10.445, 3.09, 5.774], [4.702, 3.563, 6.333], [1.921, 9.508, 13.419], [1.991, 0.481, 11.291], [5.554, -0.028, 12.872], [1.011, 2.851, 11.852], [4.566, 7.024, 13.32], [2.284, 2.065, 11.32], [3.406, 2.313, 12.456], [9.179, 0.397, 9.896], [7.493, 2.953, 6.2], [5.358, 5.713, 11.206], [0.078, 6.172, 10.84], [9.228, 8.321, 10.821], [0.077, 5.048, 15.454], [9.209, 6.753, 8.566], [0.376, 6.528, 6.747], [5.028, 0.92, 8.816], [7.2, 10.041, 11.283], [9.854, 1.72, 9.23], [5.696, 10.062, 8.316], [9.309, 6.097, 7.117], [1.32, 4.409, 7.729], [3.42, 3.301, 13.708], [6.988, 9.87, 22.435], [3.795, 5.486, 19.002], [1.734, 2.134, 24.2], [5.238, 3.506, 22.725], [1.728, 3.206, 20.55], [10.048, 8.378, 14.823], [3.49, 6.089, 23.828], [4.938, 8.465, 20.476], [1.738, 3.504, 22.727], [5.081, 9.691, 18.888], [8.737, 8.756, 22.728], [0.012, 2.993, 18.496], [5.241, 4.944, 24.251], [7.044, 1.676, 20.192], [-0.078, 6.965, 20.137], [6.986, 7.344, 22.243], [-0.01, 6.091, 23.828], [-0.015, 7.343, 22.243], [8.738, 7.386, 24.201], [8.828, 0.683, 20.31], [1.68, 9.618, 18.865], [5.24, 10.194, 24.25], [1.863, 4.447, 18.883], [-0.099, 0.82, 15.165], [0.125, 8.247, 18.538], [6.697, 5.526, 18.585], [1.735, 7.384, 24.203], [0.004, 0.316, 18.473], [1.737, 8.755, 22.729], [6.99, 6.091, 23.827], [3.483, 7.343, 22.244], [5.52, 8.255, 17.567], [-0.012, 0.842, 23.825], [-0.012, 9.869, 22.437], [8.774, 4.496, 18.655], [5.33, 3.27, 20.553], [7.14, 2.849, 18.502], [3.454, 2.901, 18.661], [-0.016, 2.092, 22.241], [3.348, 0.259, 18.663], [5.133, 0.93, 17.13], [6.892, 1.933, 16.338], [5.304, 4.107, 18.718], [8.738, 10.194, 24.251], [3.481, 2.092, 22.242], [6.931, 6.908, 17.188], [-0.01, 4.62, 22.438], [1.739, 10.193, 24.252], [3.135, 8.192, 18.436], [5.235, 2.136, 24.196], [1.619, 0.618, 20.393], [3.373, 7.145, 20.152], [1.741, 4.943, 24.252], [3.488, 0.842, 23.826], [8.735, 2.136, 24.197], [3.488, 4.619, 22.437], [5.236, 7.385, 24.199], [8.738, 3.506, 22.725], [5.186, 3.426, 16.861], [6.989, 0.842, 23.824], [3.487, 9.868, 22.438], [6.771, 0.397, 15.036], [5.195, 0.751, 20.353], [5.237, 8.756, 22.726], [3.383, 1.649, 20.247], [6.983, 2.095, 22.24], [8.772, 3.214, 20.514], [-0.038, 1.837, 20.197], [8.739, 4.944, 24.251], [1.695, 5.925, 20.334], [6.989, 4.621, 22.435], [7.014, -0.244, 19.028], [3.707, 7.856, 16.216], [0.78, 9.668, 14.87], [8.98, 3.024, 16.399], [3.904, 2.352, 14.938], [8.856, 5.826, 20.05], [0.19, 5.542, 18.362], [8.312, 8.342, 17.53], [8.499, 5.721, 16.734], [-0.344, 1.665, 16.859], [2.064, 4.004, 14.22], [8.621, 4.479, 14.523], [1.767, 8.487, 20.581], [-0.11, 7.007, 16.576], [4.437, 9.473, 15.1], [3.923, 9.267, 11.669], [8.832, 9.634, 18.843], [1.636, 9.139, 16.448], [7.044, 2.95, 14.669], [8.986, 8.62, 20.438], [3.622, 2.052, 16.792], [6.675, 8.426, 14.108], [1.557, 8.343, 11.124], [7.039, 5.9, 13.247], [7.048, 1.738, 12.683]]}, "notes_on_the_results": {"known_limit": "Where our DFT code holds a lanthanide's 4f shell in the core, it uses pslibrary's PAW files with an added f projector. That projector was set by agreement with VASP, so a repeat in VASP isn't wholly independent. "}, "run_times": ["melt and quench of 2 cells with the learned potential PET-MAD, 64 runs (168 atoms): 2,110 to 5,756 s each on 4 vCPUs (AMD EPYC, Intel Xeon).", "r²SCAN relaxation in our DFT code, 128 runs (168 atoms): 141 to 1,227 s each on 16 vCPUs (AMD EPYC, Intel Xeon).", "HSE06 single point in our DFT code, 4 runs (168 atoms): 643 to 1,823 s each on 16 vCPUs (AMD EPYC, Intel Xeon)."]}